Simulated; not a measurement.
{"formula": "Na2Sb4O7", "space_group": "C2/c", "property": "effective masses", "method": {"name": "r²SCAN without spin–orbit coupling or phonons, as the bare bands' conductivity masses, averaged over each edge's carriers at 300 K", "program": "The DFT code and BoltzTraP2 26.3.1", "known_error": "In our tests against HSE06 with spin–orbit coupling, r²SCAN's mean masses were 8% off for the electrons of 12 semiconductors and 13% off for the holes of nine, which were mostly too light."}, "notes": ["A carrier's mass is the harmonic mean over directions.", "The distance to the next band is the least at one k-point, among the states within 0.1 eV of the edge.", "Coordinates of k are in the reciprocal axes of the conventional cell.", "The remaining notes are on the crystal's structure and ground state.", "The gap in r²SCAN is typically 20 to 30% too narrow, by our tests."], "structure": {"cell": {"a": 11.259, "b": 16.712, "c": 5.688, "beta": 117}, "sites": [["Na", "8f", 0.0801, 0.0931, 0.0731], ["Sb", "8f", 0.1421, 0.2453, 0.682], ["Sb", "8f", 0.214, 0.4318, 0.2758], ["O", "4e", 0, 0.8044, 0.25], ["O", "8f", 0.1357, 0.1357, 0.4932], ["O", "8f", 0.2067, 0.3158, 0.0422], ["O", "8f", 0.1935, 0.0131, 0.8996]], "relaxed_in": "r²SCAN", "starting_structure": "a measured one from the Crystallography Open Database"}, "values": {"electron_mass_mₑ": 1.2, "electron_masses_by_direction_mₑ": {"at 12° from c": 0.88, "along b": 1.2, "at 12° from the normal to the bc plane": 1.7}, "electron_density_of_states_mass_mₑ": 1.8, "effective_density_of_conduction_states_at_300_K_per_cm3": 5.9e+19, "conduction_bottom_at": "near k = (0.78, 0, −0.5)", "distance_to_the_next_conduction_band_eV": 0.0, "hole_mass_mₑ": 2.1, "hole_masses_by_direction_mₑ": {"along b": 1.6, "normal to the ab plane": 2.2, "along a": 2.7}, "hole_density_of_states_mass_mₑ": 2.7, "effective_density_of_valence_states_at_300_K_per_cm3": 1.1e+20, "valence_top_at": "near k = (0, 0.67, 0)", "distance_to_the_next_valence_band_eV": 0.02}, "ground_state": {"method": "r²SCAN", "program": "dft", "energy_above_hull_meV_per_atom": 0, "magnetic_order": "none"}, "run_times": {"this_property": ["r²SCAN single point with band energies, 6 runs (26 atoms, 24 k-points): from 14 s (bands at 40 k-points) to 70 s (bands at 320 k-points) on 16 vCPUs (AMD EPYC), summing to 3.8 min.", "r²SCAN single point with band energies (26 atoms, 24 k-points, bands at 1 k-point): 18 s on 4 vCPUs (AMD EPYC).", "BoltzTraP2, band interpolation and Boltzmann transport (26 atoms, 9 bands, 612 irreducible k-points): 21 s on 4 vCPUs (Intel Xeon).", "Together these used 63 vCPU-minutes."]}}